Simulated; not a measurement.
{"formula": "CsTmCdTe3", "space_group": "Cmcm", "property": "relaxed structure and ground state", "method": {"name": "PBE", "program": "our DFT code", "in_general": "The crystal is relaxed with density functional theory in our DFT code, a plane-wave PAW code, using PBE, a GGA functional, with spin. DFT starts from a learned potential's guess (PET-MAD or PET-OMat) where that lies near the starting structure, and from the starting structure too where the guess goes far. A few collinear magnetic orders are tried wherever a moment survives, and the relaxation keeps the starting symmetry unless such an order lowers it. All this is at 0 K, for perfectly ordered crystals, without zero-point energy, spin–orbit coupling, a Hubbard U or long-range dispersion forces.", "caveats": ["Tm's empty 4f level may really lie below the conduction band, and narrow the gap.", "Holding 4f in the core can leave false steps in formation energy against La and Lu, which keep it in the valence. We haven't measured them in PBE. A frozen 4f shell overstates the lanthanides' contraction. In our r²SCAN tests against measured cells, insulators' volumes were typically 2% too large with Pr or Nd and 1 to 2% too small with Dy to Tm, against 0.5% too large with Y, La or Lu.", "Spin–orbit coupling, which is left out, may narrow this gap. In our tests on 257 tellurides, pooled over methods from PBE and r²SCAN to hybrids and G₀W₀, it took 0.2 eV off the gap in the median, and up to 0.6.", "Our PAW files hold the 4f electrons of Tm in the core, as those of a trivalent ion, so its 4f moments and levels are left out unless a method treats that shell by name."]}, "notes": ["Tm is calculated as trivalent, with its 4f electrons held in the core, so their moment and levels are left out. Its PAW file is pslibrary's, regenerated by Quantum ESPRESSO 7.5's atomic code with an added f projector that was set by agreement with VASP.", "Holding 4f in the core can leave false steps in formation energy against La and Lu, which keep it in the valence. We haven't measured them in PBE. A frozen 4f shell overstates the lanthanides' contraction. In our r²SCAN tests against measured cells, insulators' volumes were typically 2% too large with Pr or Nd and 1 to 2% too small with Dy to Tm, against 0.5% too large with Y, La or Lu. Tm's empty 4f level may really lie below the conduction band, and narrow the gap."], "values": {"volume_Å3_per_atom": 38.58, "density_g_per_cm3": 5.72, "formation_energy_eV_per_atom": -1.077, "band_gap_eV": 1.56, "least_direct_gap_eV": 1.56, "magnetic_order_without_4f_moments": "none"}, "structure": {"cell": {"a": 4.514, "b": 17.369, "c": 11.811}, "sites": [["Cs", "4c", 0, 0.2485, 0.25], ["Tm", "4a", 0, 0, 0], ["Cd", "4c", 0, 0.5375, 0.25], ["Te", "4c", 0, 0.9353, 0.25], ["Te", "8f", 0, 0.3815, 0.5443]], "relaxed_in": "PBE", "starting_structure": "a measured one from the Crystallography Open Database", "before_relaxation": {"space_group": "Cmcm", "cell": {"a": 4.457, "b": 16.824, "c": 11.696}, "sites": [["Cs", "4c", 0, 0.2519, 0.25], ["Tm", "4a", 0, 0, 0], ["Cd", "4c", 0, 0.5409, 0.25], ["Te", "4c", 0, 0.9363, 0.25], ["Te", "8f", 0, 0.3774, 0.5439]]}}, "measured": ["Measured at an unlisted temperature: a = 4.457 Å, b = 16.824 Å and c = 11.696 Å (Liu et al., Inorganic Chemistry, 2008; COD 4304180). The relaxed volume is 5.6% larger. In the measured cell, the relaxed fractional coordinates put every atom within 0.07 Å of its measured place."], "notes_on_the_results": {"notes": ["Relaxed CsTmCdTe₃: space group Cmcm, 12 atoms in the primitive cell, 38.58 Å³ per atom, 5.72 g/cm³", "Neighbours: Cs has 8 Te (2 at 3.95, 4 at 4.01 and 2 at 4.17 Å). Tm has 6 Te (4 at 3.10 and 2 at 3.16 Å) [TmTe₆ octahedron, angles 85 to 95°]. Cd has 4 Te (2 at 2.81 and 2 at 2.87 Å) [CdTe₄ tetrahedron, angles 104 to 120°]. Te1 has 2 Cd at 2.87 Å (104° apart), 2 Tm at 3.16 Å and 2 Cs at 3.95 Å. Te2 has 1 Cd at 2.81 Å, 2 Tm at 3.10 Å and 3 Cs (2 at 4.01 and 1 at 4.17 Å). The shortest Tm–Cd distance is 3.77 Å.", "Formation energy: −1.077 eV per atom, from bcc Cs (space group Im-3m), hcp Tm (space group P6_3/mmc), hcp Cd (space group P6_3/mmc) and trigonal Te (space group P3_121).", "Magnetism: no moments survive from a start with parallel spins. Tm's 4f moment is left out, since its 4f electrons are held in the core.", "Band gap (PBE): 1.56 eV, direct, at Γ. Spin–orbit coupling, which is left out, may narrow this gap. In our tests on 257 tellurides, pooled over methods from PBE and r²SCAN to hybrids and G₀W₀, it took 0.2 eV off the gap in the median, and up to 0.6."]}, "run_times": {"this_calculation": ["Our DFT code, PBE single point (12 atoms, 24 k-points, spin-polarised): 26 s on 4 vCPUs (AMD EPYC).", "Our DFT code, PBE relaxation (12 atoms, 24 k-points, 10 steps): 2.8 min on 4 vCPUs (Intel Xeon).", "Our DFT code, PBE relaxation (12 atoms, 120 k-points, 2 steps): 12 s on 16 vCPUs (AMD EPYC).", "Our DFT code, PBE single point with band energies, 2 runs (12 atoms, 24 k-points): 8 s (bands at 4 k-points) and 21 s (bands at 48 k-points) on 4 vCPUs (AMD EPYC).", "Together these used 18 vCPU-minutes."]}}